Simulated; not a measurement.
{"formula": "Hf4ZnGeC2", "space_group": "P-6m2", "property": "relaxed structure and formation energy", "method": {"name": "r²SCAN", "program": "dft", "known_error": "On alloys and other crystals with few anions or none in our tests, it missed measured formation enthalpies by 0.05 eV per atom and volumes by 1.5% on average. Its competing phases and elements may have used any of our builds. Put on one zero, their energies agreed within 0.13 meV per atom in nine of ten, but about one magnetic run in fifty ended in another state."}, "notes": ["A learned potential took the relaxation's first steps, and DFT finished it. No distortion of lower symmetry was looked for, except any that an order of spins or orbitals brings, so the crystal may be unstable against one.", "The values with spin–orbit coupling rest on a further run, with no atom moved. All the others leave it out.", "The hull is built from a list of measured and predicted phases of these elements, in the same method. Most of those were relaxed by a learned potential and then loosely by DFT, which in a few left the potential's cell as it was.", "In our tests the cohesive energies of 22 transition metals missed by 0.4 eV per atom on average, and a compound carries its elements' errors in proportion.", "The states at the Fermi level are averaged over about 0.1 eV.", "A label such as Hf1 counts that element's sites, in the structure's order.", "Our list of phases has no other structure of this formula, so none was compared."], "values": {"formation_energy_eV_per_atom": -0.755, "energy_above_hull_meV_per_atom": 90, "cohesive_energy_eV_per_atom": 6.51, "band_gap_eV": 0.0, "states_at_fermi_level_per_eV_per_atom": 0.37, "unenhanced_sommerfeld_coefficient_mJ_per_K2_per_mol_of_atoms": 0.88, "density_g_per_cm3": 11.32, "volume_Å3_per_atom": 16.06, "magnetic_order": "none", "formation_energy_with_spin_orbit_eV_per_atom": -0.757, "band_gap_with_spin_orbit_eV": 0.0, "states_at_fermi_level_with_spin_orbit_per_eV_per_atom": 0.37, "dimensions_of_bonding": 3, "is_polar": false, "nearest_neighbours_Å": {"Hf–C": 2.27, "Hf–Ge": 2.85, "Hf–Zn": 2.95}, "neighbours": {"Hf1": "3 C at 2.27 Å, 3 Ge at 2.85 Å and 9 Hf (3 at 3.14 and 6 at 3.28 Å)", "Hf2": "3 C at 2.27 Å, 3 Zn at 2.95 Å and 9 Hf (3 at 3.14 and 6 at 3.28 Å)", "Zn": "6 Hf at 2.95 Å and 6 Zn at 3.28 Å [anticuboctahedron]", "Ge": "6 Hf at 2.85 Å", "C": "6 Hf at 2.27 Å [CHf₆ octahedron]"}, "shortest_distances_of_other_pairs_Å": {"Ge–Ge": 3.28}, "lowest_mixture_of_other_formulas": [{"formula": "Hf6GeC4", "space_group": "Cmcm", "share_of_atoms": 0.579, "formation_energy_eV_per_atom": -1.002, "structure_is_by_analogy": true}, {"formula": "Hf5Ge3C", "space_group": "P6_3/mcm", "share_of_atoms": 0.207, "formation_energy_eV_per_atom": -0.856, "structure_is_by_analogy": true}, {"formula": "Hf3Zn3C", "space_group": "Fd-3m", "share_of_atoms": 0.115, "formation_energy_eV_per_atom": -0.543, "structure_is_from": "the Materials Project"}, {"formula": "Hf6Zn23Ge", "space_group": "Fm-3m", "share_of_atoms": 0.099, "formation_energy_eV_per_atom": -0.257, "structure_is_by_analogy": true}], "energy_above_that_mixture_meV_per_atom": 90}, "structure": {"cell": {"a": 3.28, "c": 13.793}, "sites": [["Hf", "2g", 0, 0, 0.3454], ["Hf", "2h", "1/3", "2/3", 0.1638], ["Zn", "1a", 0, 0, 0], ["Ge", "1d", "1/3", "2/3", 0.5], ["C", "2i", "2/3", "1/3", 0.2547]], "relaxed_in": "r²SCAN", "before_relaxation": {"source": "a calculated one from the Open Quantum Materials Database", "space_group": "P-6m2", "cell": {"a": 3.282, "c": 13.915}, "sites": [["Hf", "2g", 0, 0, 0.3443], ["Hf", "2h", "1/3", "2/3", 0.1637], ["Zn", "1a", 0, 0, 0], ["Ge", "1d", "1/3", "2/3", 0.5], ["C", "2i", "2/3", "1/3", 0.2539]]}}, "notes_on_the_results": {"notes": ["Through its 3 C, each Hf shares edges with 3 Hf, and corners with 9 Hf (Hf–C–Hf 92 to 180°). That count leaves out Zn and Ge.", "The formation energy is relative to hcp Hf, hcp Zn, diamond Ge and graphite.", "No lower state came from starting with parallel spins."]}, "run_times": {"relaxation_and_ground_state": ["The learned potential PET-MAD, first guess at the structure, which DFT may not use (8 atoms): 10 s on 4 vCPUs (Intel Xeon).", "r²SCAN single point, 5 runs (8 atoms): from 12 s (363 k-points, light settings) to 29 s (900 k-points) on 4 vCPUs (AMD EPYC), summing to 1.8 min.", "r²SCAN relaxation (8 atoms, 363 k-points, 5 steps): 24 s on 4 vCPUs (AMD EPYC).", "r²SCAN single point with band energies (8 atoms, 432 k-points, bands at 150 k-points): 32 s on 4 vCPUs (AMD EPYC).", "r²SCAN single point with density of states (8 atoms, 243 k-points, 1,944-point k-mesh for the density of states): 23 s on 4 vCPUs (AMD EPYC).", "r²SCAN+SOC single point with density of states (8 atoms, 243 k-points, 1,944-point k-mesh for the density of states): 25 s on 16 vCPUs (AMD EPYC).", "Together these used 20 vCPU-minutes."]}}